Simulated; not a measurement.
{"formula": "C18H30Cl2O2P2PtS2", "space_group": "P-1", "property": "Bader charges", "method": {"name": "r²SCAN+rVV10, with Bader's analysis of the density", "program": "our DFT code", "known_error": "In our tests on over 100 crystals, our DFT code's and VASP's mean charges of an element differed by 0.01 e in the median, and by about 0.3 e at most, in perchlorates, where our DFT code's match a calculation with all the electrons."}, "notes": ["Sites are numbered by element in the order of the structure's list, and are given only where an element's atoms differ by 0.05 e or more.", "A Bader charge is not an oxidation state: in a salt it's usually smaller, and in an alloy it also counts how the atoms share the space.", "Our own script averages the atoms' charges, and gives any maximum of the density on a bond between two like atoms of a non-metal or metalloid to those atoms.", "The values leave out spin–orbit coupling.", "The remaining notes are on the crystal's structure and ground state.", "In a crystal of molecules, the gap in r²SCAN+rVV10 was typically 35 to 45% narrower than by G₀W₀ in our tests."], "values": {"mean_charges_e": {"Pt": 0.21, "H": 0.07, "C": -0.19, "P": 2.12, "O": -1.4, "S": 0.27, "Cl": -0.52}, "charges_of_unlike_sites_e": {"H1": 0.09, "H2": 0.07, "H3": 0.62, "H4": 0.02, "H5": 0.03, "H6": 0.01, "H7": 0.04, "H8": 0.05, "H9": 0.01, "H10": 0.02, "H11": 0.03, "H12": 0.02, "H13": 0.05, "H14": 0.04, "H15": 0.01, "C1": 0.0, "C2": 0.0, "C3": -0.9, "C4": -0.23, "C5": -0.03, "C6": -0.44, "C7": -0.01, "C8": -0.03, "C9": -0.04}, "mean_basin_volumes_Å3": {"Pt": 22.9, "H": 6.4, "C": 10.2, "P": 8.8, "O": 17.1, "S": 23.8, "Cl": 29.7}}, "structure": {"cell": {"a": 7.833, "b": 8.097, "c": 9.477, "alpha": 106.29, "beta": 97.62, "gamma": 99.58}, "sites": [["Pt", "1a", 0, 0, 0], ["H", "2i", -0.0145, 0.3645, 0.5017], ["H", "2i", 0.0713, 0.2591, 0.7332], ["H", "2i", 0.1332, 0.6838, 0.8482], ["H", "2i", 0.1462, 0.4769, 0.0323], ["H", "2i", 0.2215, 0.6383, 0.3176], ["H", "2i", 0.2719, 0.3211, 0.9581], ["H", "2i", 0.2987, 0.8785, 0.6574], ["H", "2i", 0.2379, 0.031, 0.8051], ["H", "2i", 0.3434, 0.5483, 0.4385], ["H", "2i", 0.3756, 0.5452, 0.0497], ["H", "2i", 0.4519, 0.6616, 0.33], ["H", "2i", 0.4149, 0.5765, 0.7901], ["H", "2i", 0.4487, 0.077, 0.7591], ["H", "2i", 0.4623, 0.2045, 0.1226], ["H", "2i", 0.4999, 0.2983, 0.3198], ["C", "2i", 0.0747, 0.2768, 0.5056], ["C", "2i", 0.1217, 0.2203, 0.6305], ["C", "2i", 0.1506, 0.2054, 0.3859], ["C", "2i", 0.2333, 0.1056, 0.6074], ["C", "2i", 0.2719, 0.4372, 0.0507], ["C", "2i", 0.3074, 0.4018, 0.2011], ["C", "2i", 0.3092, 0.0187, 0.7123], ["C", "2i", 0.3307, 0.5725, 0.3301], ["C", "2i", 0.4725, 0.3255, 0.2136], ["P", "2i", 0.1107, 0.2445, 0.2092], ["O", "2i", 0.0322, 0.6332, 0.7645], ["S", "2i", 0.2799, 0.067, 0.43], ["Cl", "2i", 0.2327, 0.8736, 0.0593]], "relaxed_in": "r²SCAN+rVV10", "starting_structure": "a measured one from the Crystallography Open Database"}, "ground_state": {"method": "r²SCAN+rVV10", "program": "our DFT code", "energy_above_hull_meV_per_atom": 104, "magnetic_order": "none"}, "run_times": {"this_property": ["Our DFT code, r²SCAN+rVV10 single point with Bader charges (57 atoms, 80 k-points): 43 s on 16 vCPUs (AMD EPYC)."]}}